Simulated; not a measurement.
{"film": "amorphous Sn–Zn oxide (Sn:Zn = 2:1)", "defect": "one added H", "series": "Added H atoms in amorphous Sn–Zn oxide (Sn:Zn = 2:1), from site to site", "method": "Plane-wave PAW DFT in our DFT code, at the one k-point (¼, ¼, ¼) and at the film's own fixed lattice. r²SCAN found the structures, with the middle of a smooth cutoff at 330 eV in the searches and then at 540 eV. HSE06, DD-PBE0 and HISS are single points at those structures, at 510 eV. DD-PBE0 has 1/ε∞ = 0.261 of exact exchange, by the film's calculated ε∞, and HISS is a double range-separated hybrid. An even number of electrons was relaxed without spin, and then tested for a lower magnetic state in r²SCAN, but in the hybrids only at saddles with a narrow gap. \"HSE06, relaxed\" is no single point, but has each structure converged again in HSE06. At each charge DFT relaxed starting structures about the site, and for a full shell that stayed there a learned potential proposed more. The lowest form at the site was taken, which needn't be the lowest in the cell. Where hops were searched, it then settled, step by step, into any lower minimum that it reaches with its electrons kept, either over less than 0.2 eV or, if that minimum is no hop away, by a way no higher than its lowest hop. Values are for the settled form unless they say otherwise. H was searched throughout one sphere, of radius 3.5 Å about an O, so its forms lie at different places. At +1 it's a hydroxyl. At −1 it was searched as H⁻ on metal, and separately as a hydroxyl beside two electrons that metals trap within 4.2 Å of the H, and a level takes the lower of those in each method unless it says otherwise. That second search mostly began by drawing two metals together as the O between them made way, or by making room for a lone pair on any Sn, Sb or Ge. It had no learned potential, hops or settling, so how fast its form arises is unknown, and charge 0 wasn't started from it. A formation energy has the Fermi level at the conduction edge, counts O from ½O₂ and H from ½H₂ at rest, and has Kumagai and Oba's correction for a charge's images. A level (q/q′) is the Fermi level at which those charges tie. Levels are counted from the same method's conduction edge in the perfect cell, with its atoms at rest, so a negative one is in the gap and a positive one in the band. That edge is at Γ, from a 2×2×2 mesh. Electrons that spread over more than a quarter of the atoms are the band's, and give no value. Atoms' shares and charges, lengths and harmonic wavenumbers are r²SCAN's. A free energy adds the ideal gas and three modes for each atom that comes or goes, and no other change in the film's vibrations or edges. To see whether the glass itself had relaxed, each full shell's form was undone, with any missing O put back in the best of up to 25 holes. A form one hop away wasn't, and may include such a gain. It's the end of one of the lowest few hops, and others may end lower. A metal counts as bonded to O and to H within 2.6 and 2.35 Å for Sn and 2.5 and 2.25 Å for Zn. A bond to O is broken or made if it passes that by 0.15 Å on both sides. Coordinates are in Å from the O, the vacant site, the H or the middle of two H.", "film's_making": "The film is modelled by 6 cubic and periodic cells of 152 atoms, with no surface and no hydrogen of their own. They're fully oxidised (Sn at +4, Zn at +2), so no cation dopes them, and they have no carriers. A learned potential cooled each from a melt, at 30 K/ps from 1,900 to 700 K, at no pressure. Its cations began mixed at random, and cells so small can't show whether they would separate. r²SCAN relaxed the cells to zero pressure, though a cube keeps a shear stress, mostly of 1 to 2 GPa, and aged them: it put a vacancy (neutral, and +2) or a proton at each O, or a hydride beside each metal atom, relaxed, undid that and relaxed again, and kept forms that were over 0.04 eV lower with no O–O or metal–metal bond. A wider search can still find lower ones. A sputtered or ALD film isn't made so, and its structure may differ.", "known_errors": "A random sample of defects was repeated, across some tens of amorphous oxides of In or Sn with various other cations. At the same structures, 34 r²SCAN levels differed in VASP by 0.03 eV, and 70 formation energies by 0.05 (root mean squares; 2 and 4% of the gap). From each method's conduction edge, 136 levels lay on average 0.53 eV higher in r²SCAN than in the RPA with G₀W₀'s edge, and 0.38 higher in HSE06 (20 and 14% of G₀W₀'s gap). DD-PBE0's and HISS's differed from the RPA's by 2 and 4% of it (root mean squares), though their gaps are 19 and 23% wider. None of those was a one-electron level, or that of a hydroxyl's own search. At 16 sites in ten oxides with other cations than In, Ga and Zn, about 50% more starts were added to r²SCAN's search for a hydroxyl at −1. Fourteen kept their energy within 0.05 eV. One came out 0.09 eV higher, and one 0.74 lower, which lowers its level by about a third of r²SCAN's gap. The following tests are of the same methods in amorphous In–Ga–Zn oxides. At 34 sites r²SCAN's search was repeated with twice the effort and another seed. Of their 60 forms, 49 kept their energy within 0.05 eV. Seven came out lower, by up to 0.4 eV (about 30% of r²SCAN's gap), and four higher, by up to 0.75. Forms in five compositions were relaxed again in cells eight times as large, in r²SCAN at the lower cutoff and with no new search. Some bare vacancies then gave their electrons to the band, and fell by 0.4 to 1.5 eV (30% of r²SCAN's gap or more), so the small cell can hold forms that a film wouldn't. They were all three neutral ones whose filled level lay within 0.3 eV of the conduction edge, three of 13 from there to 0.7, and seven of nine at +1 within 0.6, but none of 13 deeper forms. With electrons kept at the defect, 39 levels moved by 0.05 eV (root mean square; 4% of that gap), and 81 formation energies by 0.06, but 20 others, in which more than five atoms move over 0.5 Å, by 0.18 (15%). Those tests were made before the hydroxyl was searched at −1. With about twice the starts its energy stayed within 0.05 eV at 17 of 24 sites, fell at six, by up to 0.3 eV (about 25% of r²SCAN's gap), and rose at one, by 0.4. A site then also starts from the whole cell's other minima, which lowered about one in eight, by a median of 0.3 eV and up to 1.2. Others may be missed by as much. In cells eight times as large, 20 forms with two electrons trapped beside one H were relaxed again too. Five of the nine whose filled level lay over r²SCAN's conduction edge or within 0.3 eV of it gave them to the band, but none of 11 deeper ones. With their electrons kept, their levels moved by 0.05 eV (root mean square; 3% of r²SCAN's gap). With the hydroxyl, 13 r²SCAN levels differed in VASP by 0.02 eV (2% of the gap), and 11 lay on average 0.57 eV over the RPA's, HSE06's 0.36 over, DD-PBE0's 0.04 under and HISS's 0.06 over (19, 12, 1 and 2% of G₀W₀'s gap). The correction for images puts its whole charge at the H, which by a model of two point charges lowers its level by about 0.02 eV.", "lab_check": "Nothing that this method gives for defects in this film has been checked against measurements. Against six measured amorphous oxides with Sn or Mg, HSE06's gaps were on average 31% too narrow, and HISS's and DD-PBE0's 12 and 15% off (root mean squares). What follows is of the same method in oxides of In, Ga and Zn alone. We found no measured thermodynamic level or formation energy of this defect in an amorphous film, so those and their trends with composition are unchecked. r²SCAN and HSE06 make H a shallow donor in crystalline ZnO, In₂O₃ and β-Ga₂O₃, as H or muonium is observed to be, while DD-PBE0 and HISS put its (+1/−1) level 0.3 eV under β-Ga₂O₃'s conduction edge. In dense amorphous InGaZnO₄ each method makes the lowest H⁺ stabler than the lowest H⁻ up to the conduction edge, in all eight cells, and in HSE06 no neutral atom was stable at any of 58 sites, as measured carriers and muons imply. A hydroxyl beside two trapped electrons, which was searched after that check, is stabler than the cell's lowest H⁺ at the edge in one of them in DD-PBE0 and HISS, and in none in r²SCAN or HSE06. With no bar set, H⁻'s filled level there (at the 50 or so sites where it stood out from the valence band) was on average 27% shallower in HSE06 than a measured state that grows with H but may be OH's, and 3 to 6% deeper in HISS and DD-PBE0. Five of hydrogen's harmonic wavenumbers in crystalline ZnO and In₂O₃ were 5.3% from measured ones in r²SCAN (root mean square, with the stretches' anharmonicity taken out), which just misses our bar of 5%. HSE06's gap of amorphous InGaZnO₄ is 21% under measured ones, and DD-PBE0's and HISS's are 8 to 9% over.", "cell": {"atoms": "Sn38 Zn19 O95", "side_Å": 12.49, "film's_density_g/cm³": 6.33}, "site": "cell 1, site 106, an O that was chosen at random, apart from its cell's others", "cell's_gap_eV": {"r²SCAN": 1.25, "HSE06": 2.35, "DD-PBE0": 3.16, "HISS": 3.3, "HSE06, relaxed": 2.45}, "calculated_static_permittivity_in_the_correction": 14.4, "charges": [{"charge": "+1", "starting_structures": "56, of which 24 went to another place or bonding", "hydrogen_is": "a hydroxyl", "hydrogen": [{"nearest_O_Å": 1.029, "next_O_Å": 1.46, "between_those_O_Å": 2.47, "nearest_O's_metals": "Zn at 2.04 Å (5 O), Sn at 2.19 Å (6 O), Sn at 2.23 Å (6 O)", "Bader_charge_e": 0.63}], "from_the_chosen_site_Å": 3.61, "film's_change": {"furthest_move": "O by 0.22 Å"}, "atoms_within_3.5_Å_xyz": "H 0.00 0.00 0.00; O 0.04 0.25 1.00; O -0.32 -0.25 -1.40; Zn -0.05 2.27 0.83; O 2.23 -0.95 -0.26; Sn -1.81 -0.64 1.76; Zn -1.71 1.30 -1.54; Sn 2.21 0.09 1.53; Sn 1.65 -0.41 -2.14; Sn -0.71 -2.36 -1.18; O 0.44 -2.80 0.49; O -2.21 -2.00 0.23; O 2.12 2.08 0.93; O -3.12 0.40 0.41; O -1.87 2.67 0.04; O -1.95 1.21 2.54; O 2.32 1.46 -2.16", "H's_wavenumbers_cm⁻¹": [2491, 1319, 1156], "formation_energy_eV": {"r²SCAN": -1.06, "HSE06": -0.98, "DD-PBE0": -0.63, "HISS": -0.65, "HSE06, relaxed": -0.91}, "of_which_the_images'_correction_in_r²SCAN_eV": 0.11, "a_lower_form_one_hop_away": {"hop": "the proton moves to another O", "barrier_in_r²SCAN_eV": 1.0, "formation_energy_eV": {"r²SCAN": -1.62, "HSE06": -1.5, "DD-PBE0": -1.16, "HISS": -1.2, "HSE06, relaxed": -1.43}}, "to_add_for_a_free_energy_eV": {"for its H, against 0.05 bar of H₂": {"100 °C": 0.43, "250 °C": 0.55}}}, {"charge": "0", "searched_without": "any start from the hydroxyl beside trapped electrons, which with one electron may be a form too, and the lowest", "starting_structures": "2, of which 1 trapped their charge elsewhere in the film and 1 gave electrons to the conduction band", "no_form": "r²SCAN found none here, and the hybrids weren't tried."}, {"charge": "−1", "searched_as": "H⁻ on metal", "starting_structures": "45, of which 10 went to another place or bonding and 14 gave electrons to the conduction band", "hydrogen_is": "H on metal", "hydrogen": [{"nearest_O_Å": 2.281, "its_metals": "Zn at 1.73 Å (3 O), Sn at 1.85 Å (6 O)", "Bader_charge_e": -0.42}], "from_the_chosen_site_Å": 2.95, "film's_change": {"furthest_move": "O by 0.85 Å", "move_over_0.5_Å": "2 O", "bonds_broken": "1 Zn–O", "bonds_made": "2 Sn–O"}, "atoms_within_3.5_Å_xyz": "H 0.00 0.00 0.00; Zn -0.11 1.33 -1.09; Sn 0.90 -1.56 -0.45; O 2.28 0.08 -0.07; O -1.26 -1.65 -0.97; O -1.92 1.58 -0.51; O 0.24 -0.02 2.64; O 1.35 -2.05 1.59; O 0.93 2.75 -0.44; O 1.08 -1.23 -2.47; Sn -2.70 -1.29 0.55; Sn 2.26 -0.21 2.12; O -2.48 0.26 1.88; Zn -1.10 1.46 2.64; O -0.15 1.08 -3.03; O -1.61 -2.53 1.72; Sn -0.80 -1.06 -3.23", "H's_wavenumbers_cm⁻¹": [1466, 1046, 919], "highest_filled_Kohn–Sham_level_with_over_8%_on_H,_where_near_or_over_the_valence_edge_eV": {"r²SCAN": -1.13, "HSE06": -2.05, "DD-PBE0": -2.85, "HISS": -2.92, "HSE06, relaxed": -2.1}, "formation_energy_eV": {"r²SCAN": 1.99, "HSE06": 1.88, "DD-PBE0": 1.53, "HISS": 1.59, "HSE06, relaxed": 1.83}, "of_which_the_images'_correction_in_r²SCAN_eV": 0.07, "to_add_for_a_free_energy_eV": {"for its H, against 0.05 bar of H₂": {"100 °C": 0.33}}}, {"charge": "−1", "searched_as": "a hydroxyl beside two trapped electrons", "starting_structures": "128, of which 25 went to another place or bonding, 66 gave electrons to the conduction band and 5 trapped their charge elsewhere in the film", "hydrogen_is": "a hydroxyl", "hydrogen": [{"nearest_O_Å": 0.989, "next_O_Å": 1.84, "between_those_O_Å": 2.77, "nearest_O's_metals": "Zn at 2.14 Å (5 O), Sn at 2.15 Å (6 O), Sn at 2.40 Å (6 O)", "Bader_charge_e": 0.62}], "trapped_electrons": {"of_the_highest_filled_level": "Sn with 4 O has 34% (and gains 1.01 e)"}, "from_the_chosen_site_Å": 1.85, "film's_change": {"furthest_move": "Sn by 2.77 Å", "move_over_0.5_Å": "3 Sn, 2 Zn and 3 O", "bonds_broken": "7 Sn–O and 1 Zn–O", "bonds_made": "4 Sn–O and 3 Zn–O"}, "atoms_within_3.5_Å_xyz": "H 0.00 0.00 0.00; O 0.19 -0.95 -0.20; O -1.07 1.47 0.24; O 0.66 -0.16 2.04; Zn -0.97 -1.51 1.51; O 0.47 1.07 -2.20; Sn -0.22 -1.02 -2.32; Sn 2.16 -1.12 1.14; O -1.99 -0.03 -2.05; Sn -1.40 1.86 -1.86; O 1.45 2.80 -0.33; O 1.67 -1.68 -2.42; Sn -2.50 1.49 1.75; Sn -0.25 3.39 0.66; O 3.41 0.37 0.61; O -2.77 -0.63 2.04", "H's_wavenumbers_cm⁻¹": [3300, 1156, 910], "trapped_electrons'_Kohn–Sham_level_eV": {"r²SCAN": -0.58, "HSE06": -1.22, "DD-PBE0": -1.97, "HISS": -1.82, "HSE06, relaxed": -1.3}, "formation_energy_eV": {"r²SCAN": -0.4, "HSE06": -0.72, "DD-PBE0": -1.08, "HISS": -1.23, "HSE06, relaxed": -0.77}, "of_which_the_images'_correction_in_r²SCAN_eV": 0.09, "relaxed_at_+1,_in_r²SCAN_at_the_lower_cutoff": {"over_the_form_given_at_+1_eV": 0.87, "film's_furthest_atom_from_its_first_place_Å": 2.97}}], "level_(+1/−1)_from_the_conduction_edge_eV": {"r²SCAN": 0.33, "HSE06": 0.13, "DD-PBE0": -0.22, "HISS": -0.29, "HSE06, relaxed": 0.07}, "that_level_with_each_form_at_−1_eV": {"searched as H⁻ on metal": {"r²SCAN": 1.53, "HSE06": 1.43, "DD-PBE0": 1.08, "HISS": 1.12, "HSE06, relaxed": 1.37}, "searched as a hydroxyl beside two trapped electrons": {"r²SCAN": 0.33, "HSE06": 0.13, "DD-PBE0": -0.22, "HISS": -0.29, "HSE06, relaxed": 0.07}}, "that_level_with_the_lower_forms_one_hop_away_eV": {"r²SCAN": 0.61, "HSE06": 0.39, "DD-PBE0": 0.04, "HISS": -0.01, "HSE06, relaxed": 0.33}, "stable_charge_at_the_conduction_edge,_before_any_hop": {"r²SCAN": "+1", "HSE06": "+1", "DD-PBE0": "−1", "HISS": "−1", "HSE06, relaxed": "+1"}, "those_methods_agree_on_it": false, "notes": ["At charge +1, it settled outside the places or the bonding that were searched, and the values are for where it went.", "In DD-PBE0, the other charge is the stable one after that hop.", "In the second form at −1, the film doesn't go back once the defect is undone, but in r²SCAN stays 0.49 eV over where it began."], "note_on_the_runs": "A run of rough relaxations has up to four, with the time of all and the steps of the longest.", "run_times": ["rough r²SCAN relaxations of a search, in our DFT code, 67 runs (152 to 153 atoms): 59 to 3,156 s each on 4 vCPUs (AMD EPYC, Intel Xeon).", "relaxations with a learned potential, and not DFT, 2 runs (153 atoms): 5 to 6 s each on one shared H100.", "r²SCAN relaxation and single point, in our DFT code, 5 runs (152 to 153 atoms): 183 to 442 s each on 8 vCPUs (AMD EPYC, Intel Xeon).", "single points in HSE06, DD-PBE0, HISS, with the search for lower states, in our DFT code, 4 runs (152 to 153 atoms): 35 to 40 s each on one H100.", "HSE06 relaxation and single point, in our DFT code, 4 runs (152 to 153 atoms): 20 to 26 s each on one H100.", "r²SCAN force constants by finite differences, in our DFT code, 3 runs (153 atoms): 225 to 873 s each on 8 vCPUs (Intel Xeon).", "the molecule H₂ in each method, in our DFT code (2 atoms): 115 s on 8 vCPUs (AMD EPYC 9755).", "single points in r²SCAN, HSE06, DD-PBE0, HISS, with the search for lower states, in our DFT code (152 atoms): 108 s on one H100.", "single points in HSE06, with the search for lower states, in our DFT code (152 atoms): 40 s on one H100."]}